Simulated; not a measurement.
{"formula": "CdSc2S4", "space_group": "Fd-3m", "property": "infrared spectrum", "method": {"name": "r²SCAN, from the harmonic vibrations at Γ and the Born charges", "program": "dft", "known_error": "In our tests of r²SCAN on 200 measured infrared and Raman lines of 41 crystals, half of the frequencies were within 1.6% and nine in ten within 7%, soft ones worst, but no intensity was compared with a measurement."}, "notes": ["By symmetry, the optical modes are A1g + Eg + 3T2g, seen in Raman spectra alone; 4T1u, seen in infrared spectra alone; and 2A2u + 2Eu + T1g + 2T2u, seen in neither.", "Only a few kinds of bond are examined in naming a mode's motion, so it may also stretch others.", "The lines are at their harmonic, transverse frequencies. Stability away from Γ wasn't calculated. Intensities are areas, averaged over directions and for a mole of the formula as it's written. A relative one has the largest as 100, and is null where symmetry forbids the line. Only the main shares of the kinetic energy are given.", "The remaining notes are on the crystal's structure and ground state.", "The gap in r²SCAN is typically 20 to 30% too narrow, by our tests."], "values": {"infrared_active_lines": 4, "strongest_line_cm-1": 229, "its_intensity_km_per_mol": 2319, "total_intensity_km_per_mol": 4362, "highest_polar_longitudinal_frequency_cm-1": 389, "lines": [{"frequency_cm-1": 87, "symmetry": "T1u", "relative_intensity": 2, "raman_active": false, "kinetic_energy": "Cd 48%, S 28%, Sc 24%"}, {"frequency_cm-1": 94, "symmetry": "T2u", "relative_intensity": null, "raman_active": false, "kinetic_energy": "Sc 59%, S 41%"}, {"frequency_cm-1": 96, "symmetry": "T2g", "relative_intensity": null, "raman_active": true, "kinetic_energy": "Cd 93%"}, {"frequency_cm-1": 147, "symmetry": "Eu", "relative_intensity": null, "raman_active": false, "kinetic_energy": "Sc 80%, S 20%"}, {"frequency_cm-1": 201, "symmetry": "T1g", "relative_intensity": null, "raman_active": false, "kinetic_energy": "S 100%"}, {"frequency_cm-1": 212, "symmetry": "Eg", "relative_intensity": null, "raman_active": true, "kinetic_energy": "S 100%"}, {"frequency_cm-1": 229, "symmetry": "T1u", "relative_intensity": 100, "raman_active": false, "kinetic_energy": "Sc 59%, S 30%", "motion": "stretches Sc–S"}, {"frequency_cm-1": 235, "symmetry": "T2u", "relative_intensity": null, "raman_active": false, "kinetic_energy": "S 59%, Sc 41%", "motion": "stretches Sc–S"}, {"frequency_cm-1": 239, "symmetry": "T1u", "relative_intensity": 45, "raman_active": false, "kinetic_energy": "S 53%, Sc 40%", "motion": "stretches Sc–S"}, {"frequency_cm-1": 257, "symmetry": "T2g", "relative_intensity": null, "raman_active": true, "kinetic_energy": "S 97%"}, {"frequency_cm-1": 260, "symmetry": "Eu", "relative_intensity": null, "raman_active": false, "kinetic_energy": "S 80%, Sc 20%", "motion": "stretches Sc–S"}, {"frequency_cm-1": 284, "symmetry": "A2u", "relative_intensity": null, "raman_active": false, "kinetic_energy": "Sc 61%, S 39%"}, {"frequency_cm-1": 312, "symmetry": "T2g", "relative_intensity": null, "raman_active": true, "kinetic_energy": "S 96%", "motion": "stretches Cd–S and Sc–S"}, {"frequency_cm-1": 337, "symmetry": "T1u", "relative_intensity": 41, "raman_active": false, "kinetic_energy": "Sc 50%, S 50%", "motion": "stretches Sc–S"}, {"frequency_cm-1": 361, "symmetry": "A1g", "relative_intensity": null, "raman_active": true, "kinetic_energy": "S 100%", "motion": "stretches Cd–S and Sc–S"}, {"frequency_cm-1": 370, "symmetry": "A2u", "relative_intensity": null, "raman_active": false, "kinetic_energy": "S 61%, Sc 39%", "motion": "stretches Sc–S"}]}, "structure": {"origin_choice": 2, "cell": {"a": 10.774}, "sites": [["Cd", "8a", 0.125, 0.125, 0.125], ["Sc", "16d", 0.5, 0.5, 0.5], ["S", "32e", 0.2603, 0.2603, 0.2603]], "relaxed_in": "r²SCAN", "starting_structure": "a calculated one from the Materials Project"}, "ground_state": {"method": "r²SCAN", "program": "dft", "energy_above_hull_meV_per_atom": 0, "magnetic_order": "none"}, "notes_on_the_results": {"notes": ["The Born charges, as means over directions and each element's atoms, are 2.57 for Cd, 3.71 for Sc and −2.50 for S. A line's dipole needn't follow from the mean Born charges, since their principal values run from 3.06 to 5.01 for Sc. A flat surface's strongest phonon polariton, at which the permittivity is −1, lies at 379 cm⁻¹, and most of its motion is that of lines of higher frequency than the one at 229 cm⁻¹."]}, "run_times": {"this_property": ["r²SCAN DFPT Γ-point phonons, permittivity and Born charges with their ground state (14 atoms, 4×4×4 k-mesh, further k-points of its own for the field's response): 32 s on 16 vCPUs (AMD EPYC)."]}}